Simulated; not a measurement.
{"formula": "SnV2(P2O7)2", "space_group": "P1", "property": "orbital make-up of the electronic states", "method": {"name": "r²SCAN+U (U = 1 eV on V), with Löwdin's projections of the states", "program": "our DFT code", "known_error": "In our tests on eleven compounds of Cr to Ni, VASP's U, which acts on other orbitals than our DFT code's, gave the d states 1 to 9 points more of the valence edge, in one made the lowest empty state another band's, and moved the d states' centre up by up to 0.4 eV and the anion's p down by up to 0.6 in the five where those were compared, while another choice of orbitals often changes a share by 10 to 60% of itself."}, "notes": ["Our DFT code projects the states on free atoms' orbitals, made orthogonal by Löwdin's method, and our own script averages over energy, so counts and shares are approximate.", "A shell's centre is the mean energy of the middle 80% of its filled states, over all its element's atoms, and its marks are the means around their 10% and 90% points. Its count includes its share of the bonds, so a formally empty shell has one too.", "Energies are from the valence-band top, and states are counted down to −12 eV, or −17 for Sn 5s. A shell may have gaps between its marks, so its centre is a mean and needn't be a level. Weight in a distant band can pull a mark far out, and the centre too.", "The U lowers the filled states of the shell that it acts on and raises the empty ones, so these figures depend on its size.", "The shares of the highest filled and the lowest empty state are means over any states that are degenerate with them. Those within 0.3 eV can differ, since a flatter band nearby can outweigh that state.", "The rest of the states lies in shells that aren't named, such as most elements' outer s, or in no orbital, as between the atoms. Most metals' empty p shells aren't projected on, so their neighbours' counts and shares take in part of that weight.", "These states are calculated without spin–orbit coupling, which would split Sn 5p.", "The remaining notes are on the crystal's structure and ground state.", "In our tests on oxides, the gap in r²SCAN with a U missed measured ones by 0.5 eV on average, and was about as often too wide as too narrow.", "r²SCAN+U can choose the wrong magnetic order, or give one to a crystal that really has none."], "caution": "Some of these results are doubtful; see the notes after them.", "structure": {"cell": {"a": 4.834, "b": 7.132, "c": 7.91, "alpha": 89.75, "beta": 86.56, "gamma": 74.26}, "sites": [["Sn", "1a", 0.0287, -0.0023, -0.0065], ["V", "1a", 0.1005, 0.9628, 0.5087], ["V", "1a", 0.595, 0.4747, 0.0115], ["P", "1a", 0.0837, 0.5801, 0.7632], ["P", "1a", 0.1197, 0.3499, 0.2617], ["P", "1a", 0.4781, 0.1932, 0.7146], ["P", "1a", 0.7207, 0.7398, 0.3056], ["O", "1a", 0.0185, 0.7581, 0.6554], ["O", "1a", 0.1777, 0.1747, 0.3723], ["O", "1a", 0.2318, 0.6178, 0.9211], ["O", "1a", 0.2618, 0.0702, 0.7256], ["O", "1a", 0.3114, 0.4086, 0.6598], ["O", "1a", 0.389, 0.4107, 0.2142], ["O", "1a", 0.4803, 0.7962, 0.441], ["O", "1a", 0.5834, 0.2081, 0.8945], ["O", "1a", 0.6299, 0.7234, 0.1256], ["O", "1a", 0.7154, 0.1274, 0.5808], ["O", "1a", 0.819, 0.5119, 0.8071], ["O", "1a", 0.8959, 0.5236, 0.3615], ["O", "1a", 0.9256, 0.8697, 0.3032], ["O", "1a", 0.9679, 0.3103, 0.1021]], "relaxed_in": "r²SCAN+U (U = 1 eV on V)", "starting_structure": "a guess, made by putting other elements into another crystal's structure, and relaxing or resizing it with learned potentials"}, "values": {"filled_shells": {"Sn 5s": {"electrons_per_atom": 1.9, "centre_eV": -4.73, "lower_mark_eV": -8.7, "upper_mark_eV": -1.6}, "Sn 5p": {"electrons_per_atom": 0.8, "centre_eV": -5.29, "lower_mark_eV": -8.3, "upper_mark_eV": -2.6}, "V 3d": {"electrons_per_atom": 3.0, "centre_eV": -2.4, "lower_mark_eV": -7.3, "upper_mark_eV": -0.2}, "P 3p": {"electrons_per_atom": 1.1, "centre_eV": -7.16, "lower_mark_eV": -10.5, "upper_mark_eV": -4.1}, "O 2p": {"electrons_per_atom": 5.0, "centre_eV": -4.8, "lower_mark_eV": -8.5, "upper_mark_eV": -2.4}}, "shares_within_0.3_eV_of_the_valence_band_top_percent": {"V 3d": 73, "O 2p": 23, "P 3p": 1, "Sn 5s": 1, "the rest": 2}, "shares_within_0.3_eV_of_the_conduction_band_bottom_percent": {"V 3d": 84, "O 2p": 11, "P 3p": 2, "the rest": 2}, "shares_of_the_highest_filled_state_percent": {"V 3d": 68, "O 2p": 29, "the rest": 2}, "shares_of_the_lowest_empty_state_percent": {"V 3d": 85, "O 2p": 10, "P 3p": 2, "Sn 5p": 1, "the rest": 2}, "other_spins_edge_below_the_valence_band_top_eV": 1.45, "other_spins_edge_above_the_conduction_band_bottom_eV": 0.96, "top_and_bottom_have_opposite_spins": false}, "ground_state": {"method": "r²SCAN+U", "program": "our DFT code", "energy_above_hull_meV_per_atom": 0, "magnetic_order": "ferromagnetic", "kind_of_order_is_decided_in_this_method": false}, "notes_on_the_results": {"notes": ["What a shell has below the lowest energy that is counted, as in the 2s bands of N, O and F, is left out, so its count can be short. That limit may run through a band here, so the marks and centres of P 3p may depend on it.", "The remaining notes are on the crystal's structure and ground state.", "The magnetic order is undecided, since the lowest states are too close to rank with confidence.", "The gap depends on the order: in r²SCAN+U and on the same k-points, another state, with opposed spins and no net moment, has a gap that is 0.14 eV wider.", "The electrons with a U may settle in several states, and this is the lowest that a search found in this cell."]}, "run_times": {"this_property": ["Our DFT code, r²SCAN+U single point with density of states (21 atoms, 96 k-points, 672-point k-mesh for the density of states, spin-polarised): 3.9 min on 16 vCPUs (AMD EPYC)."]}}